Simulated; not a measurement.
{"formula": "LaPd6Au6", "space_group": "Immm", "property": "Bader charges", "method": {"name": "r²SCAN, with Bader's analysis of the density", "program": "our DFT code", "known_error": "In our tests on over 100 crystals, our DFT code's and VASP's mean charges of an element differed by 0.01 e in the median, and by about 0.3 e at most, in perchlorates, where our DFT code's match a calculation with all the electrons."}, "notes": ["Sites are numbered by element in the order of the structure's list, and are given only where an element's atoms differ by 0.05 e or more.", "A Bader charge is not an oxidation state: in a salt it's usually smaller, and in an alloy it also counts how the atoms share the space.", "Our own script averages the atoms' charges, and gives any maximum of the density on a bond between two like atoms of a non-metal or metalloid to those atoms.", "Electrons between the atoms, as in an electride, count as an atom's unless the density has a maximum there.", "The values leave out spin–orbit coupling."], "structure": {"cell": {"a": 5.437, "b": 9.188, "c": 9.292}, "sites": [["La", "2a", 0, 0, 0], ["Pd", "4h", 0, 0.27, 0.5], ["Pd", "8k", 0.25, 0.25, 0.25], ["Au", "4g", 0, 0.3392, 0], ["Au", "4i", 0, 0, 0.3471], ["Au", "4j", 0.5, 0, 0.2014]], "relaxed_in": "r²SCAN", "starting_structure": "a calculated one from the Alexandria database"}, "values": {"mean_charges_e": {"La": 1.83, "Pd": -0.07, "Au": -0.23}, "charges_of_unlike_sites_e": {"Au1": -0.19, "Au2": -0.19, "Au3": -0.31}, "mean_basin_volumes_Å3": {"La": 20.2, "Pd": 15.7, "Au": 19.6}}, "ground_state": {"method": "r²SCAN", "program": "our DFT code", "energy_above_hull_meV_per_atom": 38, "magnetic_order": "none"}, "run_times": {"this_property": ["Our DFT code, r²SCAN single point with Bader charges (13 atoms, 384 k-points): 15 s on 16 vCPUs (AMD EPYC)."]}}